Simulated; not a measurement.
{"series": "A molecule breaks one of a surface atom's bonds (the etchant: H₂O; the proton's relay: none; the surface: amorphous SiO₂ with 1.4 free OH per nm²; the site: 2; the atom's end groups at first: (OH); the kind of bond: one to the solid; the earlier steps' gas: H₂O)", "what_changes": "the number of earlier steps on that atom", "about": "These values are gathered from the members' own records, and the series may have further members that aren't given here. A pair of members is compared in the methods that have both. The methods disagree on it if two put it in opposite orders, each by more than any stated margin, and it's otherwise too close to tell if one is within that margin. Signs are counted likewise. A percentage is null where the mean size is within the margin. Agreement between methods doesn't show that they're right.", "quantities": [{"quantity": "the barrier from the lowest earlier minimum on the surface to the saddle, in eV", "methods_and_checks": ["Plane-wave PAW DFT on slabs in VASP 6.6.1, with no zero-point terms. A learned potential proposed the structures, r²SCAN+rVV10 converged them, and any other method is a single point on those. Where 17 saddles from the same search were set against experiments, mostly for small molecules on silicon and metals, r²SCAN+rVV10's energy from the gas was off by 0.38 eV on average (70% of their mean size), and too low in 16. Against seven measured activation energies of eliminations from silanes, halodisilanes and germanes in the gas, r²SCAN+rVV10 with zero-point terms was off by 0.18 eV on average (8%), and missed our mark on the changes between like reactions (0.28 eV off, or about 100% of their mean size). On those molecules ωB97M-V (7%) and CCSD(T) (5%) met our marks. The highest step of one atom's removal didn't predict the measured activation energies of eight whole etches of Si and SiO₂, and missed our mark. Three of those, all by halogens or their atoms, had a stage for which no path to a stable product was found, and the other five were off by 0.8 eV on average (about 80%). These checks, and any counts of repeated searches, are from calculations in our DFT code, another code. The quickest 26 of 28 steps that were searched afresh in both codes had the same sort of outcome, though in one a search found only a part of the path. Their r²SCAN+rVV10 barriers and other energies differed by a mean 0.018 eV (under 2%), and by at most 0.05 eV but for two reaction energies (0.13 and 0.28 eV), whose searches probably found different products. The other 2 weren't compared. RPBE has no dispersion term, so can put a state that dispersion binds, as it does a large adsorbed molecule, far too high. The methods' agreement is therefore also counted without it. A value “on a cluster” is a hybrid's on the slab, corrected to the named method on a cluster that is cut from it, and so isn't independent of that hybrid's."], "members": [{"member": "0, (*O)₃Si(OH), bond to *O (a back bond)", "note": "Its own record lists a doubt. Its adsorbed state has a molecule bonded to another atom than the reacting one, and a rise from there includes any release of that. ", "r²SCAN+rVV10": 1.08, "HSE06-D3(BJ)": 1.15, "rev-vdW-DF2": 1.05, "RPBE": 1.37, "ωB97M-V on a cluster": 1.13}, {"member": "1, (*O)₂Si(OH)₂, bond to *O (a back bond)", "note": "Its own record lists a doubt.", "r²SCAN+rVV10": 1.45, "CCSD(T) on a cluster": 1.57, "HSE06-D3(BJ)": 1.45, "rev-vdW-DF2": 1.35, "RPBE": 1.37, "ωB97M-V on a cluster": 1.48}, {"member": "2, (*O)Si(OH)₃, bond to *O (a back bond)", "note": "Its own record lists a doubt. Its adsorbed state has a molecule bonded to another atom than the reacting one, and a rise from there includes any release of that. ", "r²SCAN+rVV10": 2.0, "HSE06-D3(BJ)": 2.03, "rev-vdW-DF2": 1.79, "RPBE": 1.99, "ωB97M-V on a cluster": 2.07}], "agreement": {"margin": 0.03, "all methods but RPBE and ωB97M-V on a cluster and CCSD(T) on a cluster": {"on_each_member's_sign": {"agree": 3, "disagree": 0}, "on_each_pair's_order": {"agree": 3, "disagree": 0}}, "all methods": {"on_each_member's_sign": {"agree": 3, "disagree": 0}, "on_each_pair's_order": {"agree": 2, "disagree": 0, "too_close_to_tell": 1}}, "HSE06-D3(BJ) against r²SCAN+rVV10": {"on_each_member's_sign": {"agree": 3, "disagree": 0}, "on_each_pair's_order": {"agree": 3, "disagree": 0}, "mean_difference": 0.0333, "mean_absolute_difference_as_percent_of_the_mean_size": 2.2, "mean_absolute_difference_in_changes_between_members_as_percent_of_their_mean_size": 7.6}, "rev-vdW-DF2 against r²SCAN+rVV10": {"on_each_member's_sign": {"agree": 3, "disagree": 0}, "on_each_pair's_order": {"agree": 3, "disagree": 0}, "mean_difference": -0.113, "mean_absolute_difference_as_percent_of_the_mean_size": 7.5, "mean_absolute_difference_in_changes_between_members_as_percent_of_their_mean_size": 19.6}, "RPBE against r²SCAN+rVV10": {"on_each_member's_sign": {"agree": 3, "disagree": 0}, "on_each_pair's_order": {"agree": 2, "disagree": 0, "too_close_to_tell": 1}, "mean_difference": 0.0667, "mean_absolute_difference_as_percent_of_the_mean_size": 8.4, "mean_absolute_difference_in_changes_between_members_as_percent_of_their_mean_size": 40.2}, "ωB97M-V on a cluster against r²SCAN+rVV10": {"on_each_member's_sign": {"agree": 3, "disagree": 0}, "on_each_pair's_order": {"agree": 3, "disagree": 0}, "mean_difference": 0.05, "mean_absolute_difference_as_percent_of_the_mean_size": 3.3, "mean_absolute_difference_in_changes_between_members_as_percent_of_their_mean_size": 4.3}}}, {"quantity": "the largest rise on the whole way from the reactants to the products, any desorption included, in eV", "methods_and_checks": ["Plane-wave PAW DFT on slabs in VASP 6.6.1, with no zero-point terms. A learned potential proposed the structures, r²SCAN+rVV10 converged them, and any other method is a single point on those. Where 17 saddles from the same search were set against experiments, mostly for small molecules on silicon and metals, r²SCAN+rVV10's energy from the gas was off by 0.38 eV on average (70% of their mean size), and too low in 16. Against seven measured activation energies of eliminations from silanes, halodisilanes and germanes in the gas, r²SCAN+rVV10 with zero-point terms was off by 0.18 eV on average (8%), and missed our mark on the changes between like reactions (0.28 eV off, or about 100% of their mean size). On those molecules ωB97M-V (7%) and CCSD(T) (5%) met our marks. The highest step of one atom's removal didn't predict the measured activation energies of eight whole etches of Si and SiO₂, and missed our mark. Three of those, all by halogens or their atoms, had a stage for which no path to a stable product was found, and the other five were off by 0.8 eV on average (about 80%). These checks, and any counts of repeated searches, are from calculations in our DFT code, another code. The quickest 26 of 28 steps that were searched afresh in both codes had the same sort of outcome, though in one a search found only a part of the path. Their r²SCAN+rVV10 barriers and other energies differed by a mean 0.018 eV (under 2%), and by at most 0.05 eV but for two reaction energies (0.13 and 0.28 eV), whose searches probably found different products. The other 2 weren't compared. RPBE has no dispersion term, so can put a state that dispersion binds, as it does a large adsorbed molecule, far too high. The methods' agreement is therefore also counted without it. A value “on a cluster” is a hybrid's on the slab, corrected to the named method on a cluster that is cut from it, and so isn't independent of that hybrid's."], "members": [{"member": "0, (*O)₃Si(OH), bond to *O (a back bond)", "note": "Its own record lists a doubt. Its adsorbed state has a molecule bonded to another atom than the reacting one, and a rise from there includes any release of that. ", "r²SCAN+rVV10": 1.08, "HSE06-D3(BJ)": 1.15, "rev-vdW-DF2": 1.05, "RPBE": 1.37, "ωB97M-V on a cluster": 1.13}, {"member": "1, (*O)₂Si(OH)₂, bond to *O (a back bond)", "note": "Its own record lists a doubt.", "r²SCAN+rVV10": 1.45, "CCSD(T) on a cluster": 1.57, "HSE06-D3(BJ)": 1.45, "rev-vdW-DF2": 1.35, "RPBE": 1.37, "ωB97M-V on a cluster": 1.48}, {"member": "2, (*O)Si(OH)₃, bond to *O (a back bond)", "note": "Its own record lists a doubt. Its adsorbed state has a molecule bonded to another atom than the reacting one, and a rise from there includes any release of that. ", "r²SCAN+rVV10": 2.18, "HSE06-D3(BJ)": 2.11, "rev-vdW-DF2": 1.96, "RPBE": 1.99, "ωB97M-V on a cluster": 2.14}], "agreement": {"margin": 0.03, "all methods but RPBE and ωB97M-V on a cluster and CCSD(T) on a cluster": {"on_each_member's_sign": {"agree": 3, "disagree": 0}, "on_each_pair's_order": {"agree": 3, "disagree": 0}}, "all methods": {"on_each_member's_sign": {"agree": 3, "disagree": 0}, "on_each_pair's_order": {"agree": 2, "disagree": 0, "too_close_to_tell": 1}}, "HSE06-D3(BJ) against r²SCAN+rVV10": {"on_each_member's_sign": {"agree": 3, "disagree": 0}, "on_each_pair's_order": {"agree": 3, "disagree": 0}, "mean_difference": 0.0, "mean_absolute_difference_as_percent_of_the_mean_size": 3.0, "mean_absolute_difference_in_changes_between_members_as_percent_of_their_mean_size": 12.7}, "rev-vdW-DF2 against r²SCAN+rVV10": {"on_each_member's_sign": {"agree": 3, "disagree": 0}, "on_each_pair's_order": {"agree": 3, "disagree": 0}, "mean_difference": -0.117, "mean_absolute_difference_as_percent_of_the_mean_size": 7.4, "mean_absolute_difference_in_changes_between_members_as_percent_of_their_mean_size": 17.3}, "RPBE against r²SCAN+rVV10": {"on_each_member's_sign": {"agree": 3, "disagree": 0}, "on_each_pair's_order": {"agree": 2, "disagree": 0, "too_close_to_tell": 1}, "mean_difference": 0.00667, "mean_absolute_difference_as_percent_of_the_mean_size": 11.9, "mean_absolute_difference_in_changes_between_members_as_percent_of_their_mean_size": 43.6}, "ωB97M-V on a cluster against r²SCAN+rVV10": {"on_each_member's_sign": {"agree": 3, "disagree": 0}, "on_each_pair's_order": {"agree": 3, "disagree": 0}, "mean_difference": 0.0133, "mean_absolute_difference_as_percent_of_the_mean_size": 2.5, "mean_absolute_difference_in_changes_between_members_as_percent_of_their_mean_size": 8.2}}}, {"quantity": "the saddle's energy from the gas, in eV", "methods_and_checks": ["Plane-wave PAW DFT on slabs in VASP 6.6.1, with no zero-point terms. A learned potential proposed the structures, r²SCAN+rVV10 converged them, and any other method is a single point on those. Where 17 saddles from the same search were set against experiments, mostly for small molecules on silicon and metals, r²SCAN+rVV10's energy from the gas was off by 0.38 eV on average (70% of their mean size), and too low in 16. Against seven measured activation energies of eliminations from silanes, halodisilanes and germanes in the gas, r²SCAN+rVV10 with zero-point terms was off by 0.18 eV on average (8%), and missed our mark on the changes between like reactions (0.28 eV off, or about 100% of their mean size). On those molecules ωB97M-V (7%) and CCSD(T) (5%) met our marks. The highest step of one atom's removal didn't predict the measured activation energies of eight whole etches of Si and SiO₂, and missed our mark. Three of those, all by halogens or their atoms, had a stage for which no path to a stable product was found, and the other five were off by 0.8 eV on average (about 80%). These checks, and any counts of repeated searches, are from calculations in our DFT code, another code. The quickest 26 of 28 steps that were searched afresh in both codes had the same sort of outcome, though in one a search found only a part of the path. Their r²SCAN+rVV10 barriers and other energies differed by a mean 0.018 eV (under 2%), and by at most 0.05 eV but for two reaction energies (0.13 and 0.28 eV), whose searches probably found different products. The other 2 weren't compared. RPBE has no dispersion term, so can put a state that dispersion binds, as it does a large adsorbed molecule, far too high. The methods' agreement is therefore also counted without it. A value “on a cluster” is a hybrid's on the slab, corrected to the named method on a cluster that is cut from it, and so isn't independent of that hybrid's."], "members": [{"member": "0, (*O)₃Si(OH), bond to *O (a back bond)", "note": "Its own record lists a doubt. Its adsorbed state has a molecule bonded to another atom than the reacting one, and a rise from there includes any release of that. ", "r²SCAN+rVV10": -0.07, "HSE06-D3(BJ)": 0.1, "rev-vdW-DF2": 0.05, "RPBE": 0.9, "ωB97M-V on a cluster": 0.07}, {"member": "1, (*O)₂Si(OH)₂, bond to *O (a back bond)", "note": "Its own record lists a doubt.", "r²SCAN+rVV10": 0.77, "CCSD(T) on a cluster": 0.99, "HSE06-D3(BJ)": 0.85, "rev-vdW-DF2": 0.72, "RPBE": 1.21, "ωB97M-V on a cluster": 0.89}, {"member": "2, (*O)Si(OH)₃, bond to *O (a back bond)", "note": "Its own record lists a doubt. Its adsorbed state has a molecule bonded to another atom than the reacting one, and a rise from there includes any release of that. ", "r²SCAN+rVV10": 0.64, "HSE06-D3(BJ)": 0.78, "rev-vdW-DF2": 0.62, "RPBE": 1.34, "ωB97M-V on a cluster": 0.78}], "agreement": {"margin": 0.03, "all methods but RPBE and ωB97M-V on a cluster and CCSD(T) on a cluster": {"on_each_member's_sign": {"agree": 2, "disagree": 1}, "on_each_pair's_order": {"agree": 3, "disagree": 0}}, "all methods": {"on_each_member's_sign": {"agree": 2, "disagree": 1}, "on_each_pair's_order": {"agree": 2, "disagree": 1}}, "HSE06-D3(BJ) against r²SCAN+rVV10": {"on_each_member's_sign": {"agree": 2, "disagree": 1}, "on_each_pair's_order": {"agree": 3, "disagree": 0}, "mean_difference": 0.13, "mean_absolute_difference_as_percent_of_the_mean_size": 26.4, "mean_absolute_difference_in_changes_between_members_as_percent_of_their_mean_size": 10.7}, "rev-vdW-DF2 against r²SCAN+rVV10": {"on_each_member's_sign": {"agree": 2, "disagree": 1}, "on_each_pair's_order": {"agree": 3, "disagree": 0}, "mean_difference": 0.0167, "mean_absolute_difference_as_percent_of_the_mean_size": 12.8, "mean_absolute_difference_in_changes_between_members_as_percent_of_their_mean_size": 20.2}, "RPBE against r²SCAN+rVV10": {"on_each_member's_sign": {"agree": 2, "disagree": 1}, "on_each_pair's_order": {"agree": 2, "disagree": 1}, "mean_difference": 0.703, "mean_absolute_difference_as_percent_of_the_mean_size": 142.6, "mean_absolute_difference_in_changes_between_members_as_percent_of_their_mean_size": 63.1}, "ωB97M-V on a cluster against r²SCAN+rVV10": {"on_each_member's_sign": {"agree": 2, "disagree": 1}, "on_each_pair's_order": {"agree": 3, "disagree": 0}, "mean_difference": 0.133, "mean_absolute_difference_as_percent_of_the_mean_size": 27.0, "mean_absolute_difference_in_changes_between_members_as_percent_of_their_mean_size": 2.4}}}, {"quantity": "the adsorption energy, in eV", "methods_and_checks": ["Plane-wave PAW DFT on slabs in VASP 6.6.1, with no zero-point terms. A learned potential proposed the structures, r²SCAN+rVV10 converged them, and any other method is a single point on those. Where 17 saddles from the same search were set against experiments, mostly for small molecules on silicon and metals, r²SCAN+rVV10's energy from the gas was off by 0.38 eV on average (70% of their mean size), and too low in 16. Against seven measured activation energies of eliminations from silanes, halodisilanes and germanes in the gas, r²SCAN+rVV10 with zero-point terms was off by 0.18 eV on average (8%), and missed our mark on the changes between like reactions (0.28 eV off, or about 100% of their mean size). On those molecules ωB97M-V (7%) and CCSD(T) (5%) met our marks. The highest step of one atom's removal didn't predict the measured activation energies of eight whole etches of Si and SiO₂, and missed our mark. Three of those, all by halogens or their atoms, had a stage for which no path to a stable product was found, and the other five were off by 0.8 eV on average (about 80%). These checks, and any counts of repeated searches, are from calculations in our DFT code, another code. The quickest 26 of 28 steps that were searched afresh in both codes had the same sort of outcome, though in one a search found only a part of the path. Their r²SCAN+rVV10 barriers and other energies differed by a mean 0.018 eV (under 2%), and by at most 0.05 eV but for two reaction energies (0.13 and 0.28 eV), whose searches probably found different products. The other 2 weren't compared. RPBE has no dispersion term, so can put a state that dispersion binds, as it does a large adsorbed molecule, far too high. The methods' agreement is therefore also counted without it. A value “on a cluster” is a hybrid's on the slab, corrected to the named method on a cluster that is cut from it, and so isn't independent of that hybrid's."], "members": [{"member": "0, (*O)₃Si(OH), bond to *O (a back bond)", "note": "Its own record lists a doubt. Its adsorbed state has a molecule bonded to another atom than the reacting one, and a rise from there includes any release of that. ", "r²SCAN+rVV10": -1.16, "HSE06-D3(BJ)": -1.06, "rev-vdW-DF2": -1.0, "RPBE": -0.47, "ωB97M-V on a cluster": -1.06}, {"member": "1, (*O)₂Si(OH)₂, bond to *O (a back bond)", "note": "Its own record lists a doubt.", "r²SCAN+rVV10": -0.68, "CCSD(T) on a cluster": -0.57, "HSE06-D3(BJ)": -0.6, "rev-vdW-DF2": -0.63, "RPBE": -0.16, "ωB97M-V on a cluster": -0.59}, {"member": "2, (*O)Si(OH)₃, bond to *O (a back bond)", "note": "Its own record lists a doubt. Its adsorbed state has a molecule bonded to another atom than the reacting one, and a rise from there includes any release of that. ", "r²SCAN+rVV10": -1.36, "HSE06-D3(BJ)": -1.25, "rev-vdW-DF2": -1.16, "RPBE": -0.65, "ωB97M-V on a cluster": -1.29}], "agreement": {"margin": 0.03, "all methods but RPBE and ωB97M-V on a cluster and CCSD(T) on a cluster": {"on_each_member's_sign": {"agree": 3, "disagree": 0}, "on_each_pair's_order": {"agree": 3, "disagree": 0}}, "all methods": {"on_each_member's_sign": {"agree": 3, "disagree": 0}, "on_each_pair's_order": {"agree": 3, "disagree": 0}}, "HSE06-D3(BJ) against r²SCAN+rVV10": {"on_each_member's_sign": {"agree": 3, "disagree": 0}, "on_each_pair's_order": {"agree": 3, "disagree": 0}, "mean_difference": 0.0967, "mean_absolute_difference_as_percent_of_the_mean_size": 9.1, "mean_absolute_difference_in_changes_between_members_as_percent_of_their_mean_size": 4.4}, "rev-vdW-DF2 against r²SCAN+rVV10": {"on_each_member's_sign": {"agree": 3, "disagree": 0}, "on_each_pair's_order": {"agree": 3, "disagree": 0}, "mean_difference": 0.137, "mean_absolute_difference_as_percent_of_the_mean_size": 12.8, "mean_absolute_difference_in_changes_between_members_as_percent_of_their_mean_size": 22.1}, "RPBE against r²SCAN+rVV10": {"on_each_member's_sign": {"agree": 3, "disagree": 0}, "on_each_pair's_order": {"agree": 3, "disagree": 0}, "mean_difference": 0.64, "mean_absolute_difference_as_percent_of_the_mean_size": 60.0, "mean_absolute_difference_in_changes_between_members_as_percent_of_their_mean_size": 27.9}, "ωB97M-V on a cluster against r²SCAN+rVV10": {"on_each_member's_sign": {"agree": 3, "disagree": 0}, "on_each_pair's_order": {"agree": 3, "disagree": 0}, "mean_difference": 0.0867, "mean_absolute_difference_as_percent_of_the_mean_size": 8.1, "mean_absolute_difference_in_changes_between_members_as_percent_of_their_mean_size": 4.4}}}, {"quantity": "the reaction energy, in eV", "methods_and_checks": ["Plane-wave PAW DFT on slabs in VASP 6.6.1, with no zero-point terms. A learned potential proposed the structures, r²SCAN+rVV10 converged them, and any other method is a single point on those. Where 17 saddles from the same search were set against experiments, mostly for small molecules on silicon and metals, r²SCAN+rVV10's energy from the gas was off by 0.38 eV on average (70% of their mean size), and too low in 16. Against seven measured activation energies of eliminations from silanes, halodisilanes and germanes in the gas, r²SCAN+rVV10 with zero-point terms was off by 0.18 eV on average (8%), and missed our mark on the changes between like reactions (0.28 eV off, or about 100% of their mean size). On those molecules ωB97M-V (7%) and CCSD(T) (5%) met our marks. The highest step of one atom's removal didn't predict the measured activation energies of eight whole etches of Si and SiO₂, and missed our mark. Three of those, all by halogens or their atoms, had a stage for which no path to a stable product was found, and the other five were off by 0.8 eV on average (about 80%). These checks, and any counts of repeated searches, are from calculations in our DFT code, another code. The quickest 26 of 28 steps that were searched afresh in both codes had the same sort of outcome, though in one a search found only a part of the path. Their r²SCAN+rVV10 barriers and other energies differed by a mean 0.018 eV (under 2%), and by at most 0.05 eV but for two reaction energies (0.13 and 0.28 eV), whose searches probably found different products. The other 2 weren't compared. RPBE has no dispersion term, so can put a state that dispersion binds, as it does a large adsorbed molecule, far too high. The methods' agreement is therefore also counted without it. A value “on a cluster” is a hybrid's on the slab, corrected to the named method on a cluster that is cut from it, and so isn't independent of that hybrid's."], "members": [{"member": "0, (*O)₃Si(OH), bond to *O (a back bond)", "note": "Its own record lists a doubt. Its adsorbed state has a molecule bonded to another atom than the reacting one, and a rise from there includes any release of that. ", "r²SCAN+rVV10": -2.0, "HSE06-D3(BJ)": -1.92, "rev-vdW-DF2": -1.7, "RPBE": -1.23, "ωB97M-V on a cluster": -1.91}, {"member": "1, (*O)₂Si(OH)₂, bond to *O (a back bond)", "note": "Its own record lists a doubt. It's to the lowest product found, which is at another bond or site than the path. The path's own is -0.26 eV in r²SCAN+rVV10.", "r²SCAN+rVV10": -0.42, "HSE06-D3(BJ)": -0.42, "rev-vdW-DF2": -0.46, "RPBE": -0.39}, {"member": "2, (*O)Si(OH)₃, bond to *O (a back bond)", "note": "Its own record lists a doubt. Its adsorbed state has a molecule bonded to another atom than the reacting one, and a rise from there includes any release of that. It's to the lowest product found. The path's own is +0.83 eV in r²SCAN+rVV10.", "r²SCAN+rVV10": 0.76, "HSE06-D3(BJ)": 0.8, "rev-vdW-DF2": 0.72, "RPBE": 0.18}], "agreement": {"margin": 0.03, "all methods but RPBE and ωB97M-V on a cluster": {"on_each_member's_sign": {"agree": 3, "disagree": 0}, "on_each_pair's_order": {"agree": 3, "disagree": 0}}, "all methods": {"on_each_member's_sign": {"agree": 3, "disagree": 0}, "on_each_pair's_order": {"agree": 3, "disagree": 0}}, "HSE06-D3(BJ) against r²SCAN+rVV10": {"on_each_member's_sign": {"agree": 3, "disagree": 0}, "on_each_pair's_order": {"agree": 3, "disagree": 0}, "mean_difference": 0.04, "mean_absolute_difference_as_percent_of_the_mean_size": 3.8, "mean_absolute_difference_in_changes_between_members_as_percent_of_their_mean_size": 2.9}, "rev-vdW-DF2 against r²SCAN+rVV10": {"on_each_member's_sign": {"agree": 3, "disagree": 0}, "on_each_pair's_order": {"agree": 3, "disagree": 0}, "mean_difference": 0.0733, "mean_absolute_difference_as_percent_of_the_mean_size": 11.9, "mean_absolute_difference_in_changes_between_members_as_percent_of_their_mean_size": 12.3}, "RPBE against r²SCAN+rVV10": {"on_each_member's_sign": {"agree": 3, "disagree": 0}, "on_each_pair's_order": {"agree": 3, "disagree": 0}, "mean_difference": 0.0733, "mean_absolute_difference_as_percent_of_the_mean_size": 43.4, "mean_absolute_difference_in_changes_between_members_as_percent_of_their_mean_size": 48.9}}}]}